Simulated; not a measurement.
{"material": "amorphous Mo₅₀Ni₅₀", "nominal_atomic_percent": {"Mo": 50.0, "Ni": 50.0}, "how_its_cells_were_made": "The learned potential PET-MAD-S 1.6 cooled 6 melts of about 100 atoms (starting temperature 1800 to 2000 K) at 14 to 44 K/ps, with its pressure corrected to DFT's, to 45% of their starting temperature, and then to 300 K in a few ps. VASP, in r²SCAN at one k-point, without spin, then relaxed each glass's atoms and volume at 0 K. So fast a quench leaves more disorder than a real glass has, and the composition may really crystallise or unmix.", "cell": "Number 4 of 6. One cell's values scatter about the glass's.", "atoms_in_the_cell": {"Mo": 50, "Ni": 50}, "structure": {"method": "A learned potential's quench, relaxed in r²SCAN by VASP.", "cubic_cell_side_angstrom": 10.956, "positions_angstrom": {"Mo": [[0.84, 4.03, 1.25], [3.7, 9.76, 2.22], [5.63, 5.43, 2.96], [9.31, 4.63, 10.82], [3.18, 2.05, 1.25], [8.75, 4.09, 5.92], [1.31, 10.6, 8.82], [8.67, 2.26, 9.83], [5.73, 1.17, 5.94], [5.14, 7.44, 4.82], [8.42, 10.63, 6.57], [1.63, 10.56, 0.53], [9.24, 5.19, 2.5], [0.71, 2.16, 10.45], [7.21, 6.31, 9.58], [9.79, 6.89, 9.4], [9.79, 0.25, 0.18], [2.54, 9.1, 6.19], [2.92, 6.66, 9.39], [9.84, 6.26, 4.88], [10.05, 9.42, 8.85], [0.77, 4.12, 5.64], [3.22, 5.45, 4.33], [3.37, 1.2, 3.81], [6.96, 0.05, 0.46], [3.37, 3.05, 5.67], [5.53, 0.88, 2.41], [1.7, 10.35, 3.92], [7.51, 8.14, 5.3], [2.57, 4.85, 7.36], [8.18, 9.39, 2.07], [6.39, 3.81, 9.73], [1.1, 7.73, 7.85], [7.37, 3.37, 3.05], [7.67, 8.6, 8.02], [0.3, 10.39, 6.35], [3.54, 9.49, 8.78], [0.72, 1.35, 2.32], [1.44, 8.29, 1.91], [5.68, 0.67, 8.41], [0.98, 5.05, 9.62], [3.25, 0.52, 6.78], [10.27, 3.16, 3.77], [3.14, 3.75, 10.16], [10.11, 1.97, 6.34], [6.13, 7.83, 0.8], [1.66, 2.34, 7.88], [0.94, 5.83, 3.21], [5.46, 9.35, 6.86], [7.05, 10.58, 4.33]], "Ni": [[9.86, 8.21, 6.6], [1.26, 8.27, 10.3], [1.96, 3.34, 3.47], [3.72, 7.12, 7.02], [7.26, 2.49, 0.8], [6.12, 6.79, 7.1], [8.58, 7.02, 0.77], [4.04, 7.09, 2.18], [10.49, 3.44, 8.37], [3.7, 8.32, 0.11], [5.17, 7.53, 9.16], [10.1, 0.57, 4.27], [10.25, 8.76, 0.45], [2.3, 6.26, 0.71], [1.52, 6.58, 5.73], [4.8, 5.79, 0.08], [1.26, 1.63, 5.13], [8.1, 8.94, 10.46], [3.16, 1.18, 9.59], [5.99, 9.57, 9.64], [10.2, 0.93, 8.45], [5.84, 8.86, 2.97], [6.55, 4.31, 7.29], [5.24, 1.86, 10.55], [4.38, 10.67, 0.12], [9.98, 7.67, 2.68], [5.27, 3.63, 1.15], [4.82, 5.15, 6.06], [8.5, 4.46, 8.46], [7.05, 5.23, 0.97], [2.8, 7.94, 4.02], [7.56, 7.05, 3.0], [9.41, 9.28, 4.42], [10.93, 6.42, 0.75], [7.74, 2.15, 7.5], [8.45, 0.97, 2.53], [8.39, 6.34, 7.08], [10.67, 5.7, 7.29], [0.49, 8.28, 4.53], [8.06, 1.84, 4.9], [7.14, 5.65, 4.93], [4.47, 10.09, 4.64], [4.62, 3.22, 3.39], [3.3, 4.61, 1.92], [6.14, 3.41, 5.18], [8.0, 0.02, 9.09], [10.61, 10.05, 2.38], [9.62, 2.65, 1.3], [4.41, 2.83, 8.09], [4.77, 5.24, 8.55]]}}, "density": {"method": "The volume that VASP's r²SCAN gave after the learned potential's quench.", "known_error": "Against 31 measured amorphous metals it was 3% high on average, and its root-mean-square error in a change was 9%.", "g_per_cm3": 9.76}, "resistivity": {"method": "Calculated by the Kubo–Greenwood formula, in r²SCAN without spin, by our plane-wave PAW DFT code, at 500 eV on a shifted 3×3×3 mesh. The formula's delta function is broadened to a half-width of 0.1 eV at 1/e of its height. The conductivity is averaged over the axes. The structure is VASP's relaxed one, with no thermal motion, so the temperature enters only by the Fermi function. Spin–orbit coupling, localisation beyond the cell, and a real sample's impurities, voids and surfaces are left out.", "known_error": "It narrowly missed our bar on 93 measured amorphous metals with under 40% of Mn, Fe and Co. It was about 10% low on average, and the root-mean-square error of the logarithm was 26% (32% among films), against 53% for one constant. By a split made afterwards, the 71 that are based on transition metals give 21% against 28%, with 83% of clearly different pairs in the right order, where our bar is 85%. All ten that measure over 300 µΩ cm came out at 0.4 to 0.7 of that. Only one of the 93 held nitrogen, and none was a boride or phosphide of an early transition metal.", "cautions": ["Some of these results are doubtful; see the notes after them."], "at_300_k_microohm_cm": 113.0, "at_other_broadenings_microohm_cm": {"0.05 eV": 114.0, "0.2 eV": 111.0, "0.4 eV": 108.0}, "notes_on_the_results": {"cautions": ["In this cell, the program found no broadening at which the conductivity is level at 300 K.", "Among the checked alloys that were calculated at 100 to 200 µΩ cm, one constant did as well as this method (22%), so a small difference from another such alloy may not be real."]}}, "density_of_states": {"method": "Our sums over the same levels, in r²SCAN without spin, by our plane-wave PAW DFT code, each broadened by exp(−x²/s²) with s = 0.15 eV, and counting both spins.", "known_error": "It wasn't checked against measurements. A measured Sommerfeld coefficient is larger than the bare one, by the electrons' coupling to vibrations and spins.", "at_the_fermi_level_per_ev_and_atom": 0.93}, "run_times": ["r²SCAN ground state and Kubo–Greenwood sums in our DFT code (100 atoms): 270 s on 16 vCPUs (AMD EPYC)."]}